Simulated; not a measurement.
{"formula": "C12H12HgI2N2", "space_group": "P-1", "property": "spin–orbit splittings at the band edges", "method": {"name": "r²SCAN with spin–orbit coupling", "program": "dft", "known_error": "In our tests on 11 semiconductors with no atom heavier than tellurium, r²SCAN's split-off energies were typically 5% under the measured ones (in Carrier and Wei, arXiv:cond-mat/0403409), while its gaps are usually too narrow, and its spin splittings have had only one test against measurement (Sakano et al., arXiv:1205.3005)."}, "notes": ["The bands, and so the gap, were made self-consistent with spin–orbit coupling, with no atom moved.", "The crystal has an inversion, which with time reversal keeps every level twofold, so no band's spins are split.", "Coordinates of k are in the reciprocal axes of the conventional cell.", "The remaining notes are on the crystal's structure and ground state.", "In a crystal of molecules, the gap in r²SCAN+rVV10 was typically 35 to 45% narrower than by G₀W₀ in our tests.", "With spin–orbit coupling a gap in r²SCAN+rVV10 is usually too narrow, so it needn't be nearer the real one than the gap without."], "caution": "The crystal's structure or ground state is in some doubt; see the notes after the results.", "structure": {"cell": {"a": 7.862, "b": 10.273, "c": 9.886, "alpha": 69.35, "beta": 86.47, "gamma": 72.94}, "sites": [["N", "2i", 0.164, 0.3009, 0.4148], ["N", "2i", 0.2858, 0.5322, 0.2834], ["H", "2i", -0.0049, 0.1986, 0.9033], ["H", "2i", 0.0742, 0.014, 0.6682], ["H", "2i", 0.1028, 0.1254, 0.4006], ["H", "2i", 0.0982, 0.0195, 0.9048], ["H", "2i", 0.2028, 0.3727, 0.7159], ["H", "2i", 0.2264, 0.1254, 0.9314], ["H", "2i", 0.2531, 0.5632, 0.6117], ["H", "2i", 0.2385, 0.8584, 0.535], ["H", "2i", 0.3718, 0.6651, 0.1001], ["H", "2i", 0.4246, 0.8269, 0.2182], ["H", "2i", 0.4311, 0.8823, 0.4386], ["H", "2i", 0.445, 0.7366, 0.606], ["Hg", "2i", 0.2145, 0.3909, 0.1566], ["C", "2i", 0.1059, 0.1164, 0.6224], ["C", "2i", 0.1223, 0.177, 0.4749], ["C", "2i", 0.1121, 0.1287, 0.8715], ["C", "2i", 0.132, 0.1879, 0.7124], ["C", "2i", 0.1783, 0.3165, 0.648], ["C", "2i", 0.1952, 0.37, 0.4987], ["C", "2i", 0.2537, 0.5016, 0.4247], ["C", "2i", 0.2799, 0.5878, 0.498], ["C", "2i", 0.3467, 0.6454, 0.2138], ["C", "2i", 0.341, 0.7079, 0.4261], ["C", "2i", 0.376, 0.7357, 0.2804], ["C", "2i", 0.3672, 0.8015, 0.5045], ["I", "2i", 0.1611, 0.6231, 0.8811], ["I", "2i", 0.4557, 0.1401, 0.148]], "relaxed_in": "r²SCAN+rVV10", "starting_structure": "a measured one from the Crystallography Open Database"}, "values": {"r²SCAN_gap_without_the_coupling_eV": 2.48, "r²SCAN_gap_with_the_coupling_eV": 2.31, "valence_top_at": "Γ", "conduction_bottom_at": "zone-boundary point k = (0.5, 0.5, 0)", "valence_spin_splitting_meV": 0, "valence_spin_splitting_coefficient_α_eV_Å": 0, "conduction_spin_splitting_meV": 0, "conduction_spin_splitting_coefficient_α_eV_Å": 0}, "ground_state": {"method": "r²SCAN+rVV10", "program": "dft", "energy_above_hull_meV_per_atom": 178, "magnetic_order": "none"}, "notes_on_the_results": {"notes": ["Without the coupling, neither edge is a threefold level that lies clear of the other bands, so no split-off energy is given.", "The remaining notes are on the crystal's structure and ground state.", "The crystal's relaxation moved far from the starting structure.", "Its volume ends 7% smaller and its cell's a ends 7% shorter than in the measured structure from which it began. The calculation leaves out thermal and zero-point expansion."]}, "run_times": {"this_property": ["r²SCAN single point, 2 runs (58 atoms): 7 s (18 k-points) and 33 s (60 k-points) on 16 vCPUs.", "r²SCAN single point with band energies, 3 runs (58 atoms, 18 k-points): from 29 s (bands at 15 k-points) to 50 s (bands at 44 k-points) on 16 vCPUs (Intel Xeon), summing to 2.0 min.", "r²SCAN+SOC single point with band energies (58 atoms, 18 k-points, with a search for the band edges over many further k-points): 22 s on 16 vCPUs (AMD EPYC).", "Together these used 49 vCPU-minutes."]}}